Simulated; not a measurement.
{"formula": "RhPt3Cu2", "space_group": "P4/mmm", "property": "relaxed structure and formation energy", "method": {"name": "r²SCAN", "program": "dft", "known_error": "On alloys and other crystals with few anions or none in our tests, it missed measured formation enthalpies by 0.05 eV per atom and volumes by 1.5% on average. Its competing phases and elements may have used any of our builds. Put on one zero, their energies agreed within 0.13 meV per atom in nine of ten, but about one magnetic run in fifty ended in another state."}, "notes": ["A learned potential took the relaxation's first steps, and DFT finished it. No distortion of lower symmetry was looked for, except any that an order of spins or orbitals brings, so the crystal may be unstable against one.", "The values with spin–orbit coupling rest on a further run, with no atom moved and the spins started along c. All the others leave it out.", "The hull is built from a list of measured and predicted phases of these elements, in the same method. Most of those were relaxed by a learned potential and then loosely by DFT, which in a few left the potential's cell as it was.", "In our tests the cohesive energies of 22 transition metals missed by 0.4 eV per atom on average, and a compound carries its elements' errors in proportion.", "The states at the Fermi level are averaged over about 0.1 eV.", "A label such as Pt1 counts that element's sites, in the structure's order.", "The formation energy is relative to fcc Rh, fcc Pt and fcc Cu.", "Our list of phases has no other structure of this formula, so none was compared.", "The magnetic orders were compared without spin–orbit coupling, which is strong on Rh, and can change which is lowest.", "r²SCAN can give a metal moments that are too large, or that the real one lacks, and can choose the wrong order."], "structure": {"cell": {"a": 2.743, "c": 11.059}, "sites": [["Rh", "1a", 0, 0, 0], ["Pt", "1d", 0.5, 0.5, 0.5], ["Pt", "2h", 0.5, 0.5, 0.1752], ["Cu", "2g", 0, 0, 0.3386]], "relaxed_in": "r²SCAN", "before_relaxation": {"source": "a calculated one from the Alexandria database", "space_group": "P4/mmm", "cell": {"a": 2.765, "c": 11.211}, "sites": [["Rh", "1a", 0, 0, 0], ["Pt", "1d", 0.5, 0.5, 0.5], ["Pt", "2h", 0.5, 0.5, 0.1734], ["Cu", "2g", 0, 0, 0.3376]]}}, "values": {"formation_energy_eV_per_atom": -0.116, "energy_above_hull_meV_per_atom": 26, "cohesive_energy_eV_per_atom": 5.16, "band_gap_eV": 0.0, "states_at_fermi_level_per_eV_per_atom": 0.8, "unenhanced_sommerfeld_coefficient_mJ_per_K2_per_mol_of_atoms": 1.9, "density_g_per_cm3": 16.27, "volume_Å3_per_atom": 13.86, "magnetic_order": "ferromagnetic", "kind_of_order_is_decided_in_this_method": true, "net_moment_μB_per_formula_unit": 1.68, "formation_energy_with_spin_orbit_eV_per_atom": -0.106, "band_gap_with_spin_orbit_eV": 0.0, "states_at_fermi_level_with_spin_orbit_per_eV_per_atom": 0.89, "dimensions_of_bonding": 3, "is_polar": false, "nearest_neighbours_Å": {"Pt–Cu": 2.64, "Rh–Pt": 2.74}, "neighbours": {"Rh": "8 Pt at 2.74 Å and 4 Rh at 2.74 Å [cuboctahedron]", "Pt1": "8 Cu at 2.64 Å and 4 Pt at 2.74 Å [cuboctahedron]", "Pt2": "4 Cu at 2.65 Å, 4 Rh at 2.74 Å and 4 Pt at 2.74 Å [cuboctahedron]", "Cu": "8 Pt (4 at 2.64 and 4 at 2.65 Å) and 4 Cu at 2.74 Å [cuboctahedron]"}, "shortest_distances_of_other_pairs_Å": {"Rh–Cu": 3.74}, "lowest_mixture_of_other_formulas": [{"formula": "RhPt2Cu", "space_group": "Cmmm", "share_of_atoms": 0.667, "formation_energy_eV_per_atom": -0.12, "structure_is_from": "Alexandria"}, {"formula": "PtCu", "space_group": "R-3m", "share_of_atoms": 0.333, "formation_energy_eV_per_atom": -0.184, "structure_is_from": "the Materials Project"}], "energy_above_that_mixture_meV_per_atom": 26}, "run_times": {"relaxation_and_ground_state": ["The learned potential PET-MAD, first guess at the structure, which DFT may not use (6 atoms): 18 s on 4 vCPUs (AMD EPYC).", "r²SCAN single point, 9 runs: from 8 s (6 atoms, 98 k-points, spin-polarised) to 31 s (12 atoms, 256 k-points, spin-polarised, light settings) on 4 vCPUs (AMD EPYC), summing to 3.0 min.", "r²SCAN single point, 3 runs (spin-polarised): from 22 s (12 atoms, 648 k-points) to 29 s (24 atoms, 128 k-points, light settings) on 16 vCPUs (AMD EPYC), summing to 75 s.", "r²SCAN relaxation, 2 runs (6 atoms, spin-polarised): 10 s (484 k-points, 5 steps) and 13 s (1,296 k-points, 4 steps) on 16 vCPUs (AMD EPYC).", "r²SCAN single point, 2 runs (12 atoms, 256 k-points, spin-polarised, light settings): 1.8 to 2.2 min each on 4 vCPUs (AMD EPYC).", "r²SCAN single point (24 atoms, 128 k-points, spin-polarised, light settings): 1.8 min on 16 vCPUs (AMD EPYC).", "r²SCAN single point with band energies (6 atoms, 1,296 k-points, bands at 241 k-points, spin-polarised): 12 s on 16 vCPUs (AMD EPYC).", "r²SCAN single point with density of states (6 atoms, 363 k-points, 2,904-point k-mesh for the density of states, spin-polarised): 6 s on 16 vCPUs (AMD EPYC).", "r²SCAN+SOC single point with density of states (6 atoms, 363 k-points, 2,904-point k-mesh for the density of states): 22 s on 16 vCPUs (AMD EPYC).", "Together these used 96 vCPU-minutes."]}}